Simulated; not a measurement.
{"formula": "Ag5Au5Zn2", "space_group": "C2/m", "property": "electric field gradients and quadrupole couplings", "method": {"name": "r²SCAN", "program": "dft", "known_error": "These runs use's own PAW data, which differ from the ground state's."}, "notes": ["The gradients are for atoms at rest. Vzz is the tensor's principal value of largest size. A coupling is the size of eQVzz/h, for the isotope's tabulated quadrupole moment Q (Stone, IAEA, INDC(NDS)-0833, 2021). A site's number counts its element's sites in the structure's order.", "Spin–orbit coupling is left out, which can move the gradients at and beside Au. In our tests it moved some heavy elements' by next to nothing, and Bi's in Bi₂Se₃ by over half."], "caution": "Some of these results are doubtful; see the notes after them.", "values": {"sites": {"Ag1": {"Vzz_1e21_V_per_m2": -3.75, "asymmetry": 0.84}, "Ag2": {"Vzz_1e21_V_per_m2": 3.45, "asymmetry": 0.47}, "Ag3": {"Vzz_1e21_V_per_m2": 1.25, "asymmetry": 0.6}, "Au1": {"Vzz_1e21_V_per_m2": 6.61, "asymmetry": 0.32, "Vzz_axis": "along b", "isotope": "197Au", "quadrupole_coupling_size_MHz": 87.4, "highest_NQR_line_MHz": 44.4}, "Au2": {"Vzz_1e21_V_per_m2": -6.09, "asymmetry": 0.61, "Vzz_axis": "towards a neighbouring Ag", "isotope": "197Au", "quadrupole_coupling_size_MHz": 80.5, "highest_NQR_line_MHz": 42.7}, "Au3": {"Vzz_1e21_V_per_m2": 3.71, "asymmetry": 0.18, "Vzz_axis": "along its bonds to Ag and Zn", "isotope": "197Au", "quadrupole_coupling_size_MHz": 49.1, "highest_NQR_line_MHz": 24.7}, "Zn": {"Vzz_1e21_V_per_m2": -2.01, "asymmetry": 0.11, "isotope": "67Zn", "quadrupole_coupling_size_MHz": 5.94, "highest_NQR_line_MHz": 1.78}}}, "structure": {"cell": {"a": 12.369, "b": 4.191, "c": 8.774, "beta": 117.24}, "sites": [["Ag", "2a", 0, 0, 0], ["Ag", "4i", 0.0871, 0, 0.7566], ["Ag", "4i", 0.1687, 0, 0.4978], ["Au", "2d", 0, 0.5, 0.5], ["Au", "4i", 0.2506, 0, 0.2268], ["Au", "4i", 0.4196, 0, 0.7571], ["Zn", "4i", 0.3377, 0, 0.9959]], "relaxed_in": "r²SCAN", "starting_structure": "a calculated one from the Alexandria database"}, "ground_state": {"method": "r²SCAN", "program": "dft", "energy_above_hull_meV_per_atom": 22, "magnetic_order": "none"}, "notes_on_the_results": {"notes": ["At Au1, a coarser mesh of k-points changes the gradient by 7%.", "At Au3, a coarser mesh of k-points changes the gradient by 11%.", "By Löwdin's projections in the DFT code, Au1's d orbitals hold 9.80 electrons, and dxy + dx²−y² − (dxz + dyz)/2 − dz² is −0.02, with z along the axis of Vzz; Au2's d orbitals hold 9.79 electrons, and dxy + dx²−y² − (dxz + dyz)/2 − dz² is 0.00, with z along the axis of Vzz; Au3's d orbitals hold 9.79 electrons, and dxy + dx²−y² − (dxz + dyz)/2 − dz² is 0.00, with z along the axis of Vzz. These counts move charge from anions to cations, so they compare only between sites with like neighbours, and to about 0.03 electron. A positive imbalance makes Vzz more positive, but uneven p orbitals, which aren't counted, often outweigh it.", "The gradient at Au1, Au2 and Au3 is less sure than the known error says. Those of linear gold(I) were 11 to 38% too small, and those of square-planar gold(III) up to 1.9 mm/s off, most of all where the measured one is near zero.", "At Ag1, Ag2, Ag3 and Zn, a coarser mesh of k-points may change the gradient by up to a quarter, or by 0.04 × 10²¹ V/m² where it is small.", "Where the asymmetry is near 1, Vzz's sign and axis say little."]}, "run_times": {"this_property": ["r²SCAN single point with electric field gradients (12 atoms, 945 k-points): 47 s on 16 vCPUs (Intel Xeon).", "r²SCAN single point with electric field gradients on a coarser k-mesh as a check (12 atoms, 480 k-points): 2.2 min on 4 vCPUs (Intel Xeon).", "r²SCAN single point (12 atoms, 480 k-points): 27 s on 16 vCPUs (AMD EPYC).", "Together these used 29 vCPU-minutes."]}}